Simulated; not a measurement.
{"material": "amorphous SiO₂/largely crystalline HfO₂ with an oxide layer of 50% La and 50% Ta", "family": "dipole layers between amorphous silica and largely crystalline hafnia", "design": {"dopant": "La", "codopant": "Ta", "share": 50}, "added_cations_1e14_per_cm2": {"La": 3.63, "Ta": 3.63}, "method": "Learned potentials made this structure. NEP89 quenched the two films, and PET-MAD relaxed them, and then, with every mass set to 25 u, melted the middle of the stack at 5000 K, held it at 3200 K for 4.5 ps, cooled it to 1400 K in 9 ps and then to 100 K, and relaxed it. r²SCAN at 500 eV (PAW, Γ point, dipole correction) then relaxed it for up to 12 steps, towards 0.12 eV/Å. Atoms tagged 0 stayed where the potentials put them, and those tagged 2 moved as one body. The undoped stacks' and crystalline oxides' values were calculated beforehand in the DFT code, with the same PAW files. A threshold shift is the vacuum step of a blank, which is the same stack with a layer of HfO₂, less this stack's.", "check_against_measurements": "This method missed its check: for six elements, differences between mean shifts were 0.32 V off, where 0.25 was allowed and predicting no change gives 0.44. That supports a large change's direction, and not its size. The other quantities are unchecked.", "limits": "There is no silicon channel, gate metal or fixed charge, and the layer was put at the interface by hand. The potentials have no explicit long-range electrostatics. PET-MAD's energies favour large dipoles more than r²SCAN's do, so it probably exaggerates differences between layers. The slab's free faces can set its gap. The melt's height is fixed by an assumed volume for each oxide, which the added thickness mostly repeats.", "note": "This is one small glass. Its step scatters from glass to glass by 0.6 to 1.2 V, depending on the layer, so only the mean of many is a prediction. A state's shares are as the DFT code divides it among the atoms, and another division would give other shares.", "zero_of_the_shifts": "The blank only adds HfO₂ to HfO₂, which should shift nothing, yet its vacuum step lies 0.26 ± 0.05 V from that of the stack with no layer, for an unknown cause. So the zero of these shifts is unsure by about that much, and those from the blank were mostly more negative than the measured ones.", "threshold_shift_of_all_cells_V": {"mean": -0.384, "standard_error": 0.066, "cells": 128, "mean_from_the_stack_with_no_layer": -0.119}, "r2SCAN": {"vacuum_step_hafnia_less_silica_eV": -0.079, "slab_gap_eV": 4.2, "highest_filled_state_shares": {"O": 0.96, "Si": 0.0, "Hf": 0.04, "Ta": 0.0, "La": 0.0}, "lowest_empty_state_shares": {"O": 0.69, "Si": 0.21, "Hf": 0.01, "Ta": 0.03, "La": 0.06}, "threshold_shift_V": -0.937, "largest_force_left_eV_per_angstrom": 0.103, "dopants": {"La": {"effective_coordination_number": 5.11, "oxygen_bond_angstrom": 2.374, "share_of_its_oxygens_on_Si": 0.11, "share_of_its_oxygens_on_Hf": 0.67}, "Ta": {"effective_coordination_number": 4.73, "oxygen_bond_angstrom": 1.921, "share_of_its_oxygens_on_Si": 0.11, "share_of_its_oxygens_on_Hf": 0.63}}, "Si_O_Si_bridges": 46, "oxygens_on_one_Si": 4, "O_O_bonds": 0}, "structure_from_the_learned_potentials": {"cell_angstrom": [10.5, 10.5, 30.0], "elements": "O Si O O O Si Si Si Si O O Si O O O O Si O O O O O O Si O Si O O O O O Si O O O O Si O O Si O O Si O Si Si O O O Si Si Si Si O Si Si O Si O O O Si Si O O O O O O O O O O Hf O O O Hf Hf Hf O O O Hf O O O O Hf Hf Hf Hf O Hf Hf O O O O O Hf Hf O O O Hf Hf Hf O O O O O O O Hf O O O O O O O Hf O O Hf Hf Hf O O Hf O O O O Hf O O O O O O Hf O Ta La La O O Ta O O O O O O O O La Ta O O La Ta O O O", "tags": "100111011111110000011000110101110111101010111000010100011101000001110001222211122121211111112122112221212221222211121112211212122111221122112212111111111111111111111111", "positions_angstrom": [[4.766, 9.717, 12.336], [4.524, 10.298, 5.962], [1.972, 4.996, 6.508], [3.604, 0.048, 10.075], [1.682, 2.986, 12.412], [3.297, 3.101, 12.349], [3.104, 3.962, 7.079], [0.797, 6.356, 11.758], [6.232, 9.032, 12.377], [0.975, 8.831, 10.149], [10.385, 2.857, 18.337], [0.872, 9.227, 11.735], [3.881, 1.604, 12.214], [7.29, 4.06, 10.977], [4.598, 0.019, 7.6], [3.506, 0.895, 5.299], [0.924, 6.164, 6.974], [7.426, 4.479, 6.356], [9.435, 8.549, 8.672], [0.508, 5.301, 12.942], [7.375, 9.588, 11.399], [1.912, 10.171, 6.904], [0.801, 6.593, 8.543], [9.848, 1.529, 6.307], [1.138, 7.786, 12.489], [8.768, 2.452, 14.693], [3.828, 8.836, 5.738], [7.933, 1.543, 11.777], [4.62, 3.964, 6.411], [9.71, 3.427, 11.732], [4.389, 6.317, 10.147], [0.033, 7.673, 9.47], [3.237, 8.404, 8.257], [1.996, 5.745, 10.823], [6.493, 5.762, 14.56], [10.286, 3.069, 14.3], [3.586, 0.12, 11.705], [7.57, 10.186, 7.556], [6.916, 4.086, 18.912], [2.565, 8.672, 6.782], [9.943, 9.989, 12.023], [9.697, 3.078, 6.713], [8.138, 3.124, 12.01], [5.925, 7.517, 11.808], [5.694, 7.253, 10.186], [2.15, 1.126, 6.182], [9.974, 0.565, 7.62], [9.91, 5.659, 6.59], [6.497, 2.114, 6.943], [3.311, 5.126, 10.064], [7.138, 0.727, 6.372], [8.589, 0.144, 11.353], [8.919, 4.444, 7.061], [8.658, 4.427, 8.68], [4.135, 9.626, 8.885], [7.289, 4.782, 9.509], [5.39, 8.692, 9.495], [0.31, 3.676, 12.895], [6.092, 4.233, 8.558], [2.1, 10.174, 12.152], [2.488, 2.455, 7.078], [8.942, 10.105, 8.438], [6.124, 3.7, 7.014], [1.508, 7.546, 6.3], [8.492, 1.073, 5.527], [6.975, 6.388, 9.671], [8.906, 0.379, 9.813], [10.056, 6.743, 10.744], [3.309, 4.565, 8.544], [6.03, 0.002, 5.426], [0.724, 1.404, 5.45], [3.794, 3.929, 11.042], [3.583, 2.732, 22.883], [5.333, 3.849, 23.164], [0.087, 5.259, 22.682], [5.327, 5.22, 24.633], [8.623, 6.677, 20.511], [7.021, 0.171, 20.563], [7.047, 5.417, 20.423], [7.086, 1.266, 24.274], [7.084, 0.009, 22.692], [5.141, 1.323, 20.521], [1.832, 10.47, 24.646], [5.343, 2.876, 19.166], [7.081, 7.983, 22.875], [1.827, 9.367, 21.106], [9.821, 10.156, 18.531], [8.716, 9.468, 21.091], [2.105, 7.878, 18.883], [3.317, 0.249, 20.604], [0.024, 6.276, 20.85], [0.121, 3.037, 20.359], [3.572, 5.26, 22.682], [9.037, 1.395, 17.929], [8.837, 3.848, 23.167], [8.83, 5.222, 24.634], [1.547, 1.254, 20.275], [0.206, 8.028, 19.676], [8.839, 10.47, 24.644], [5.334, 10.47, 24.647], [5.331, 9.1, 23.174], [3.609, 5.324, 20.566], [3.58, 0.008, 22.69], [0.063, 1.053, 16.474], [0.086, 2.733, 22.885], [3.577, 6.511, 24.268], [1.834, 3.85, 23.171], [0.004, 10.192, 20.436], [0.085, 0.01, 22.686], [0.08, 7.984, 22.878], [5.337, 2.413, 24.694], [1.826, 7.663, 24.697], [9.246, 1.424, 20.224], [1.842, 3.941, 21.127], [5.592, 0.778, 15.574], [3.585, 1.263, 24.274], [5.314, 6.538, 20.726], [2.157, 4.026, 16.484], [4.5, 1.402, 17.883], [1.836, 2.412, 24.701], [5.332, 7.66, 24.696], [2.439, 0.347, 15.061], [6.783, 6.698, 18.61], [7.079, 6.513, 24.263], [8.972, 4.042, 21.102], [7.076, 5.259, 22.678], [5.374, 8.076, 19.277], [8.832, 9.101, 23.17], [0.086, 1.262, 24.274], [4.926, 4.122, 16.709], [2.09, 6.655, 20.62], [0.393, 4.654, 17.445], [7.088, 2.734, 22.88], [8.827, 7.663, 24.695], [5.329, 3.992, 21.008], [0.213, 4.975, 19.42], [1.83, 9.101, 23.171], [3.579, 7.984, 22.884], [7.888, 10.463, 16.7], [3.741, 6.428, 15.71], [1.83, 5.221, 24.644], [8.835, 2.413, 24.701], [9.388, 5.724, 16.973], [0.08, 6.515, 24.268], [7.011, 1.41, 18.662], [3.458, 5.322, 17.13], [4.722, 6.013, 13.686], [8.766, 7.969, 18.255], [3.566, 9.272, 19.272], [8.426, 2.827, 16.23], [0.994, 10.113, 15.891], [6.856, 9.029, 13.842], [8.055, 7.956, 16.007], [1.658, 6.232, 17.671], [3.874, 3.749, 13.687], [5.472, 9.315, 21.047], [3.673, 4.09, 18.966], [6.94, 9.418, 19.016], [5.2, 8.981, 17.293], [3.768, 2.197, 15.638], [8.273, 9.512, 15.065], [8.614, 0.887, 14.346], [10.164, 9.206, 14.843], [7.19, 5.147, 16.566], [5.91, 0.164, 17.271], [7.832, 3.325, 13.598], [1.54, 9.012, 17.281], [3.874, 6.676, 18.627]]}, "structure_after_r2SCAN": {"cell_angstrom": [10.5, 10.5, 30.0], "elements": "O Si O O O Si Si Si Si O O Si O O O O Si O O O O O O Si O Si O O O O O Si O O O O Si O O Si O O Si O Si Si O O O Si Si Si Si O Si Si O Si O O O Si Si O O O O O O O O O O Hf O O O Hf Hf Hf O O O Hf O O O O Hf Hf Hf Hf O Hf Hf O O O O O Hf Hf O O O Hf Hf Hf O O O O O O O Hf O O O O O O O Hf O O Hf Hf Hf O O Hf O O O O Hf O O O O O O Hf O Ta La La O O Ta O O O O O O O O La Ta O O La Ta O O O", "tags": "100111011111110000011000110101110111101010111000010100011101000001110001222211122121211111112122112221212221222211121112211212122111221122112212111111111111111111111111", "positions_angstrom": [[4.823, 9.789, 12.304], [4.524, 10.298, 5.962], [1.972, 4.996, 6.508], [3.611, 0.068, 10.06], [1.678, 3.031, 12.496], [3.293, 3.142, 12.407], [3.104, 3.962, 7.079], [0.784, 6.376, 11.758], [6.266, 9.068, 12.412], [0.985, 8.84, 10.144], [10.367, 3.182, 18.441], [0.898, 9.248, 11.732], [3.867, 1.652, 12.191], [7.29, 4.031, 10.959], [4.598, 0.019, 7.6], [3.506, 0.895, 5.299], [0.924, 6.164, 6.974], [7.426, 4.479, 6.356], [9.435, 8.549, 8.672], [0.487, 5.336, 12.945], [7.437, 9.552, 11.428], [1.912, 10.171, 6.904], [0.801, 6.593, 8.543], [9.848, 1.529, 6.307], [1.114, 7.807, 12.488], [8.692, 2.585, 14.76], [3.828, 8.836, 5.738], [7.946, 1.534, 11.789], [4.62, 3.964, 6.411], [9.709, 3.433, 11.748], [4.39, 6.326, 10.149], [0.038, 7.682, 9.475], [3.237, 8.404, 8.257], [1.981, 5.781, 10.808], [6.621, 5.691, 14.566], [10.225, 3.151, 14.336], [3.614, 0.162, 11.695], [7.57, 10.186, 7.556], [6.973, 4.418, 19.105], [2.565, 8.672, 6.782], [9.992, 10.039, 12.029], [9.697, 3.078, 6.713], [8.137, 3.118, 12.019], [5.92, 7.549, 11.838], [5.692, 7.263, 10.218], [2.15, 1.126, 6.182], [9.974, 0.565, 7.62], [9.91, 5.659, 6.59], [6.497, 2.114, 6.943], [3.303, 5.141, 10.076], [7.138, 0.727, 6.372], [8.616, 0.146, 11.364], [8.919, 4.444, 7.061], [8.658, 4.427, 8.68], [4.135, 9.626, 8.885], [7.287, 4.78, 9.517], [5.391, 8.692, 9.497], [0.284, 3.711, 12.93], [6.092, 4.233, 8.558], [2.151, 10.16, 12.152], [2.488, 2.455, 7.078], [8.942, 10.105, 8.438], [6.124, 3.7, 7.014], [1.508, 7.546, 6.3], [8.492, 1.073, 5.527], [6.97, 6.386, 9.702], [8.902, 0.372, 9.813], [10.047, 6.759, 10.738], [3.309, 4.565, 8.544], [6.03, 0.002, 5.426], [0.724, 1.404, 5.45], [3.763, 3.968, 11.083], [3.573, 3.121, 23.056], [5.324, 4.237, 23.337], [0.077, 5.648, 22.855], [5.317, 5.608, 24.806], [8.638, 7.037, 20.678], [7.005, 0.555, 20.738], [7.063, 5.768, 20.607], [7.076, 1.654, 24.446], [7.074, 0.398, 22.865], [5.144, 1.686, 20.644], [1.822, 10.858, 24.818], [5.36, 3.242, 19.244], [7.071, 8.372, 23.048], [1.812, 9.747, 21.284], [9.815, 10.514, 18.701], [8.706, 9.839, 21.251], [2.104, 8.17, 19.011], [3.328, 0.585, 20.761], [0.036, 6.585, 21.0], [0.121, 3.38, 20.484], [3.562, 5.648, 22.855], [9.025, 1.722, 18.032], [8.827, 4.236, 23.34], [8.82, 5.611, 24.807], [1.549, 1.622, 20.422], [0.218, 8.35, 19.805], [8.829, 10.859, 24.817], [5.324, 10.859, 24.82], [5.321, 9.489, 23.347], [3.615, 5.685, 20.765], [3.57, 0.397, 22.863], [0.031, 1.313, 16.582], [0.076, 3.121, 23.058], [3.567, 6.899, 24.441], [1.824, 4.239, 23.344], [-0.004, 10.556, 20.61], [0.075, 0.399, 22.859], [0.07, 8.373, 23.05], [5.327, 2.801, 24.866], [1.816, 8.052, 24.87], [9.236, 1.792, 20.384], [1.793, 4.346, 21.299], [5.591, 0.984, 15.739], [3.575, 1.652, 24.446], [5.317, 6.906, 20.95], [2.224, 4.295, 16.633], [4.472, 1.6, 18.069], [1.826, 2.801, 24.874], [5.322, 8.049, 24.868], [2.371, 0.587, 15.156], [6.775, 7.03, 18.827], [7.069, 6.902, 24.436], [9.005, 4.434, 21.258], [7.066, 5.647, 22.851], [5.352, 8.403, 19.501], [8.822, 9.489, 23.343], [0.076, 1.65, 24.447], [5.005, 4.173, 17.162], [2.087, 7.014, 20.773], [0.412, 4.982, 17.574], [7.078, 3.122, 23.053], [8.817, 8.051, 24.867], [5.331, 4.356, 21.146], [0.234, 5.319, 19.524], [1.82, 9.489, 23.344], [3.569, 8.372, 23.056], [7.888, 10.625, 16.87], [4.214, 6.462, 15.991], [1.82, 5.609, 24.817], [8.825, 2.802, 24.873], [9.385, 5.996, 17.102], [0.07, 6.903, 24.44], [7.01, 1.735, 18.763], [3.522, 5.507, 17.408], [4.828, 6.055, 13.808], [8.734, 8.34, 18.465], [3.538, 9.559, 19.456], [8.363, 3.024, 16.282], [0.929, 10.357, 16.005], [6.834, 9.096, 13.896], [7.897, 8.113, 16.179], [1.743, 6.525, 17.746], [3.891, 3.794, 13.741], [5.431, 9.704, 21.228], [3.597, 4.397, 19.19], [6.896, 9.774, 19.211], [5.188, 9.231, 17.487], [3.757, 2.378, 15.838], [8.176, 9.658, 15.22], [8.527, 1.004, 14.468], [10.067, 9.368, 15.048], [7.145, 5.538, 16.749], [5.906, 0.411, 17.463], [7.787, 3.356, 13.578], [1.509, 9.313, 17.414], [3.89, 6.95, 18.837]]}, "run_times": ["melt and quench of 2 cells with the learned potential PET-MAD, 64 runs (168 atoms): 2,310 to 6,753 s each on 4 vCPUs (AMD EPYC, Intel Xeon).", "r²SCAN relaxation, 128 runs (168 atoms): 128 to 709 s each on 16 vCPUs (AMD EPYC, Intel Xeon).", "HSE06 single point, 4 runs (168 atoms): 451 to 754 s each on 16 vCPUs (AMD EPYC)."]}